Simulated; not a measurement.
{"fragment": "MoBr3", "formula": "MoBr3", "covered_by": "Br*, 6 in the cell, or 5.3 a nm²", "face": "Mo(110)", "about": "Part of a network of reactions for the thermal atomic layer deposition of Mo on itself. The slab was cut from the crystal at rev-vdW-DF2's lattice (a = 3.149 Å), and is 6.7 Å thick, with its lowest 50% of atoms held. In rev-vdW-DF2's tests of this slab with Cl, CO and an adatom, a finer k-mesh than the energies' moved an energy of adsorption by up to 0.03 eV (1.5%), a wider cell (where the site was the same) by 0.02 eV (0.8%), and more held layers by 0.02 eV (0.9%), where the percentages are of those energies' mean size. ", "method": "Plane-wave PAW DFT in our DFT code. rev-vdW-DF2 made the structures and vibrations, from starts that learned potentials proposed, and r²SCAN+rVV10, optB88-vdW and RPBE are single points on those structures. optB88-vdW is close kin to rev-vdW-DF2, so their agreement shows little. RPBE has no dispersion, so it binds large fragments too weakly, to the slab and to each other. A star marks what is adsorbed. Energies are electronic, with no zero-point energy unless they say so. PET-MAD ran with D3 dispersion. The slab is Mo64, with its lowest 32 atoms held, in a cell of 1.12 nm² by 25 Å, with a dipole correction. Its k-mesh is 2×2 shifted for structures and 3×3 for energies, which are extrapolated from a Gaussian smearing of 0.2 eV. Each energy had a search for lower electronic states. rev-vdW-DF2's also tested for a magnet, and the other methods have spin only where it found one. In a bond or a structure the slab's atoms are marked (s) and the layer's (l), and z is from the slab's highest atom under the layer alone. Atoms count as bonded within 1.22 times the sum of their covalent radii plus 0.1 Å, and hollows of different stacking aren't told apart. Wavenumbers are with the slab held still, so by the reduced mass the stretch of a bond to one of its atoms is too low, by up to about half where that atom is much the lighter. The layer is held still too, so the stretch of a heavy atom's bond to one of its light atoms can be several times too low. The layer's copies are spectators, and whatever the equation names is added to them. Every structure has that same count, which stay whole on the slab but are arranged anew, and its energy is taken against the layer alone, as its own search arranged it, which needn't be the lowest way. What is added can squeeze the spectators into the rest of a small cell, which can cost more than on a wide face at this coverage. Only a metal atom that is added, bare or in a complex, may bond to spectators, and not if one of its ligands is their like. Any other bond to one counts as another species, and so as another step. Whether such a layer would form, or last at a process's temperature, isn't tested here.", "the_layer_alone_in_rev-vdW-DF2": {"copies_by_their_bonds": {"Br to 3 Mo": 6}}, "known_errors": ["Against 9 binding energies of H, O and small molecules on Ru, Rh and Ir, derived from measurements, the mean absolute error was 0.33 eV (29% of the mean size) in rev-vdW-DF2, 0.49 (43%) in r²SCAN+rVV10, 0.33 (29%) in optB88-vdW and 0.29 (25%) in RPBE. In rev-vdW-DF2, all of them were too strong. RPBE's error is mostly that of NH₃ and two alkanes, which it binds too weakly or not at all. In rev-vdW-DF2, 7 differences between them of over 0.2 eV (0.61 on average) were 25% off, and 100% had the right sign. So rev-vdW-DF2 missed our pass mark (0.2 eV and 25%, with differences under 50% off and 85% right in sign). Trends between faces are barely tested. No measured case had a halogen, a precursor or a large ligand, or was on Mo or a compound.", "In all 26 whole reactions that were checked against tabulated enthalpies (of metal halides, carbonyls and RuO₄), all four methods put the way from the gaseous precursor to the film too far uphill, by a mean 1.6 to 1.9 eV a molecule (47% to 57% of the mean size). Their spread doesn't show this error, and how it's shared among the steps is unknown.", "That check is of clean faces. Among spectators only two values were checked, water's binding among O on Ru and CO's barrier to burning among O on Rh (with 0.44 of a layer, against the measured 0.5), and the mean absolute error was 0.18 eV (20% of the mean size) in rev-vdW-DF2, 0.33 (37%) in r²SCAN+rVV10, 0.18 (21%) in optB88-vdW and 0.27 (30%) in RPBE. These are too few for a pass.", "A lower arrangement may exist. A fragment that is no step's reactant has seldom had such a start.", "Of 161 random states and tops on covered faces, a search twice as long from another seed found one lower by over 0.1 eV for 29 (18%), by 1.12 eV at most, and only a higher one for 25. It found one for 1 of the 2 that had none.", "In 14 random cases with no spin in the narrower cells, VASP's r²SCAN+rVV10 gave the saddles' heights over their two ends within 0.008 eV of this program's on average (1.0% of their mean size), and 0.04 eV at worst."], "search": "The learned potential PET-MAD relaxed 56 starts, and then 32 changes to the lowest. Some were set aside, as it bonded to a spectator (39 starts); it broke up (3 starts). Another learned potential relaxed the lowest again. DFT relaxed 5 of the proposed structures.", "reaction": "MoBr3(g) → MoBr3*", "its_energy_eV": {"covered": {"rev-vdW-DF2": -4.16, "r²SCAN+rVV10": -4.05, "optB88-vdW": -4.01, "RPBE": -1.84, "range": "2.32 eV, 66% of their mean size (0.15 eV without RPBE)", "signs": "agree"}}, "in_rev-vdW-DF2": {"bonded": "Mo to 4 Mo; Br to 3 Mo (×2)", "bonds_to_the_slab_Å": {"Mo1–Mo(s)": [2.43, 2.63, 2.66, 3.18], "Br3–Mo(s)": [2.68, 2.8, 2.92], "Br4–Mo(s)": [2.71, 2.83, 2.86]}, "own_bonds_Å": {"Mo1–Br2": 2.54, "Mo1–Br3": 2.66, "Mo1–Br4": 2.59}, "bader_charge_e": -0.86, "bader_charges_e": {"Mo1": 0.59, "Br2": -0.55, "Br3": -0.45, "Br4": -0.46}, "work_function_eV": {"the_layer_alone": 4.43, "with_it": 5.06}, "wavenumbers_cm-1": "23 44 68 92 97 121 133 137 152 155 217 260", "to_the_nearest_spectators_Å": ["Br3–Br(l) 3.45", "Br3–Br(l) 3.48", "Mo1–Br(l) 3.52"], "structure_Å": "Mo1 0.00 0.00 1.86; Br2 0.83 0.36 4.24; Br3 -0.95 2.46 2.17; Br4 0.38 -2.53 2.23; Mo(s) -0.77 -1.66 -0.06; Mo(s) -1.73 0.80 0.06; Mo(s) 2.00 -1.67 0.04; Mo(s) 1.09 0.89 -0.12; Mo(s) -2.58 3.44 -0.05; Mo(s) 0.20 3.42 -0.06; Mo(s) 0.20 -4.26 0.00; Br(l) -3.85 4.32 2.11; Br(l) 0.34 5.70 2.19; Br(l) -3.51 0.06 2.12"}, "notes": ["On the clean face it relaxed to MoBr* + 2 Br*."], "run_times": ["a search for a fragment's layers with the learned potential PET-MAD (78 atoms): 1,186 s on 16 vCPUs (AMD EPYC).", "anneals by molecular dynamics, and relaxations with a learned potential, and not DFT (70 atoms): 137 s on one shared H100.", "relaxations with a learned potential, and not DFT, 2 runs (70 to 74 atoms): 1 to 2 s each on one shared H100.", "rev-vdW-DF2 relaxation of a slab in our DFT code, 9 runs (70 to 74 atoms): 35 to 465 s each on 16 vCPUs (AMD EPYC, Intel Xeon).", "rev-vdW-DF2 single point on a slab in our DFT code, with a search for lower electronic states, 4 runs (70 to 74 atoms): 18 to 619 s each on 16 vCPUs (AMD EPYC, Intel Xeon).", "a search for a fragment's poses with the learned potential PET-MAD (68 atoms): 352 s on 16 vCPUs (AMD EPYC).", "a search for a fragment's poses among spectators with the learned potential PET-MAD (74 atoms): 298 s on 16 vCPUs (Intel Xeon).", "r²SCAN+rVV10 single point on a slab in our DFT code, with a search for lower electronic states, 2 runs (70 to 74 atoms): 139 to 167 s each on 16 vCPUs (AMD EPYC).", "optB88-vdW single point on a slab in our DFT code, with a search for lower electronic states, 2 runs (70 to 74 atoms): 65 to 71 s each on 16 vCPUs (Intel Xeon).", "RPBE single point on a slab in our DFT code, with a search for lower electronic states, 2 runs (70 to 74 atoms): 48 to 62 s each on 16 vCPUs (AMD EPYC, Intel Xeon).", "rev-vdW-DF2 force constants of an adsorbate by finite differences in our DFT code (74 atoms): 318 s on 16 vCPUs (AMD EPYC)."]}